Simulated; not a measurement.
{"formula": "ZnIn2S4", "space_group": "R3m", "property": "infrared spectrum", "method": {"name": "r²SCAN+rVV10, from the harmonic vibrations at Γ and the Born charges, with the response to a field in r²SCAN", "program": "dft", "known_error": "In our tests of r²SCAN on 200 measured infrared and Raman lines of 41 crystals, half of the frequencies were within 1.6% and nine in ten within 7%, soft ones worst, but no intensity was compared with a measurement."}, "notes": ["By symmetry, the optical modes are 6A1 + 6E, seen in both Raman and infrared spectra.", "Only a few kinds of bond are examined in naming a mode's motion, so it may also stretch others.", "The lines are at their harmonic, transverse frequencies. Stability away from Γ wasn't calculated. Intensities are areas, averaged over directions and for a mole of the formula as it's written. A relative one has the largest as 100. Brackets give the direction of the field that is absorbed. Only the main shares of the kinetic energy are given.", "The remaining notes are on the crystal's structure and ground state.", "A real form can lie above another if it is made at high pressure or temperature. DFT can also misrank two forms, as r²SCAN puts rutile above anatase, and hcp Co above bcc."], "caution": "The crystal's structure or ground state is in some doubt; see the notes after the results.", "structure": {"cell": {"a": 3.875, "c": 36.669}, "sites": [["Zn", "3a", 0, 0, 0], ["In", "3a", 0, 0, 0.2292], ["In", "3a", 0, 0, 0.4542], ["S", "3a", 0, 0, 0.092], ["S", "3a", 0, 0, 0.3473], ["S", "3a", 0, 0, 0.5207], ["S", "3a", 0, 0, 0.9299]], "relaxed_in": "r²SCAN+rVV10", "starting_structure": "a measured one from the Crystallography Open Database"}, "values": {"infrared_active_lines": 12, "strongest_line_cm-1": 234, "its_intensity_km_per_mol": 633, "total_intensity_km_per_mol": 2319, "highest_polar_longitudinal_frequency_cm-1": 384, "lines": [{"frequency_cm-1": 33, "symmetry": "E (⊥ c)", "relative_intensity": 0, "raman_active": true, "kinetic_energy": "In 77%, S 22%"}, {"frequency_cm-1": 45, "symmetry": "E (⊥ c)", "relative_intensity": 0, "raman_active": true, "kinetic_energy": "Zn 52%, S 30%, In 18%"}, {"frequency_cm-1": 96, "symmetry": "A1 (∥ c)", "relative_intensity": 0, "raman_active": true, "kinetic_energy": "Zn 58%, In 21%, S 20%"}, {"frequency_cm-1": 136, "symmetry": "A1 (∥ c)", "relative_intensity": 0, "raman_active": true, "kinetic_energy": "In 77%, S 20%"}, {"frequency_cm-1": 150, "symmetry": "E (⊥ c)", "relative_intensity": 36, "raman_active": true, "kinetic_energy": "S 90%", "motion": "stretches In–S"}, {"frequency_cm-1": 165, "symmetry": "A1 (∥ c)", "relative_intensity": 54, "raman_active": true, "kinetic_energy": "S 74%, Zn 23%"}, {"frequency_cm-1": 234, "symmetry": "E (⊥ c)", "relative_intensity": 100, "raman_active": true, "kinetic_energy": "S 79%, In 21%", "motion": "stretches In–S"}, {"frequency_cm-1": 269, "symmetry": "A1 (∥ c)", "relative_intensity": 0, "raman_active": true, "kinetic_energy": "S 83%, In 17%"}, {"frequency_cm-1": 289, "symmetry": "E (⊥ c)", "relative_intensity": 69, "raman_active": true, "kinetic_energy": "S 80%, In 20%", "motion": "stretches In–S"}, {"frequency_cm-1": 297, "symmetry": "A1 (∥ c)", "relative_intensity": 21, "raman_active": true, "kinetic_energy": "S 83%, In 17%", "motion": "stretches In–S and Zn–S"}, {"frequency_cm-1": 313, "symmetry": "E (⊥ c)", "relative_intensity": 60, "raman_active": true, "kinetic_energy": "S 69%, Zn 31%", "motion": "stretches Zn–S"}, {"frequency_cm-1": 372, "symmetry": "A1 (∥ c)", "relative_intensity": 25, "raman_active": true, "kinetic_energy": "S 89%", "motion": "stretches In–S"}]}, "ground_state": {"method": "r²SCAN+rVV10", "program": "dft", "energy_above_hull_meV_per_atom": 79, "magnetic_order": "none"}, "notes_on_the_results": {"notes": ["The Born charges, as means over directions and each element's atoms, are 2.11 for Zn, 3.05 for In and −2.05 for S. A line's dipole needn't follow from the mean Born charges, since their principal values run from 2.21 to 3.86 for In and from −2.71 to −0.55 for S.", "The remaining notes are on the crystal's structure and ground state.", "The crystal lies 79 meV per atom above another structure of this formula, one from the Materials Project in space group Fd-3m.", "At its size, the gap in r²SCAN+rVV10 is typically 20 to 40% too narrow, by our tests, and can be under half the real one."]}, "run_times": {"this_property": ["r²SCAN+rVV10 finite-difference Γ-point phonons with their ground state (7 atoms, 256 k-points): 28 s on 16 vCPUs (AMD EPYC).", "r²SCAN DFPT permittivity and Born charges with their ground state (7 atoms, 256 k-points, 800-point k-mesh for the density and further k-points of its own for the field's response): 2.8 min on 4 vCPUs (AMD EPYC 9R45).", "Together these used 19 vCPU-minutes."]}}